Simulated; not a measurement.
{"formula": "Fe2AlCl8", "space_group": "C2/m", "property": "magnetic ordering temperature, exchange couplings and magnons", "method": {"name": "r²SCAN+U+rVV10 (U = 2.5 eV on Fe) fit to collinear orders' energies, with a classical Monte Carlo", "program": "The DFT code and UppASD 6.0.2", "known_error": "On oxides and fluorides with a U it was mostly too low, and came within a quarter of the measured ordering temperature for 7 of 9 in our first test but only 1 of 11 in a second, where it gave 0.1 to 2 times the measured one, and it was far too high for a ferromagnetic iodide."}, "notes": ["These values belong to the calculated collinear order, which may well not be the real one, and another order would have others.", "The couplings are from the energies of collinear orders, with the relaxed crystal held. 19 runs were made, in cells of up to 22 atoms. The k-meshes have 80 to 160 points.", "The Curie–Weiss temperature is much rougher than an ordering temperature, and can have the wrong sign where couplings compete.", "With the same couplings, quantum spins S would have mean-field and Curie–Weiss temperatures (S + 1)/S times as large as these classical ones.", "With a U the couplings and magnons may still be too strong. Classical spins order too low, which can hide that in the temperature.", "The remaining notes are on the crystal's structure and ground state.", "In our tests on five chlorides and bromides, the gap in r²SCAN with a U was up to 1.5 eV too narrow.", "r²SCAN+U+rVV10 can choose the wrong magnetic order, or give one to a crystal that really has none."], "caution": "Some of these results are doubtful; see the notes after them.", "structure": {"cell": {"a": 13.082, "b": 7.032, "c": 5.957, "beta": 89.78}, "sites": [["Fe", "4i", 0.1642, 0, 0.4129], ["Al", "2a", 0, 0, 0], ["Cl", "4i", 0.1563, 0, 0.795], ["Cl", "4i", 0.324, 0, 0.3196], ["Cl", "8j", 0.0689, 0.2311, 0.231]], "relaxed_in": "r²SCAN+U+rVV10 (U = 2.5 eV on Fe)", "starting_structure": "a calculated one from the Alexandria database"}, "values": {"neel_temperature_K": null}, "ground_state": {"method": "r²SCAN+U+rVV10", "program": "dft", "energy_above_hull_meV_per_atom": 133, "magnetic_order": "antiferromagnetic", "kind_of_order_is_decided_in_this_method": false}, "notes_on_the_results": {"notes": ["Those differ slightly, which adds to the error of any difference between the runs, and can by itself fail a check.", "The fit is too poor for any of the figures below to be given as a value. Such a misfit comes from couplings of more than two spins, from orbitals that are filled differently in different orders, or from longer couplings than could be fitted.", "They are fitted to E = −Σ J e·e over pairs of unit vectors, so a positive J favours parallel spins. There are 7 couplings, out to 7.4 Å, which take in those of longer bonds. Of the couplings, 6 are too small to tell from none, and taken as none. The fit misses the energies by 6.7 meV per spin, where those energies span 29 meV per spin. The spins are Fe 4.5 μB, by the orders' net moments. In this method it is a metal, whose couplings can reach much further than these cells show, so the fit is rougher than an insulator's.", "The chief couplings in meV, each with the first atom's number of such neighbours: Fe–Fe +18.9 (1 at 6.54 Å).", "All of one atom's couplings add up to: Fe +18.9 meV.", "In the model this order is stable against every small turn, so no spiral, canting or other order lies lower.", "In a classical Monte Carlo (UppASD) it is disordered even at a twenty-fifth of the 73 K of mean field, so no ordering temperature or magnons are given. Its couplings of over a twentieth of the strongest join the spins only into small groups. The Curie–Weiss temperature is +73 K.", "The remaining notes are on the crystal's structure and ground state.", "The crystal's relaxation moved far from the starting structure.", "The magnetic order is undecided, since the lowest states are too close to rank with confidence."]}, "run_times": {"this_property": ["r²SCAN+U+rVV10 single point, 17 runs (spin-polarised): from 38 s to 1.9 min (both of those: 11 atoms, 160 k-points) on 16 vCPUs (Intel Xeon), summing to 17 min.", "r²SCAN+U+rVV10 single point, 2 runs (22 atoms, spin-polarised): 6.4 min (96 k-points) and 35 min (80 k-points) on 16 vCPUs (Intel Xeon).", "UppASD, classical Heisenberg Monte Carlo temperature scan with the model's ground state and spin waves (4 spins and 2 couplings per cell, supercells of some thousands of spins): 6 s on 16 vCPUs (AMD EPYC).", "Together these used 16 vCPU-hours."]}}